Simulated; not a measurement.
{"formula": "NdPS", "space_group": "Pnma", "property": "lattice thermal conductivity", "of": {"temperature_K": 300}, "method": {"name": "the phonons' Boltzmann equation with three-phonon, four-phonon and isotope scattering, and wave-like tunnelling between branches, on forces from r²SCAN", "program": "Our DFT code, phono3py 4.13 and FourPhonon 1.3, with our own scripts for the force constants", "known_error": "In our test of r²SCAN near 300 K on 44 crystals that are bonded in three dimensions, it lay typically 13% above single crystals' measured values and 50% above polycrystals', and one in ten was off by a factor of 2."}, "notes": ["The crystal is taken as perfectly ordered, and any mixing of its elements on one kind of site, as in a solid solution, would usually lower the conductivity, and greatly if their masses differ widely.", "The conductivity is a mean over directions, for the perfect lattice as it is at 0 K, whether or not that survives to this temperature.", "The force constants were fitted to the forces in 58 randomly displaced supercells, with Born charges found by perturbation theory in our DFT code with r²SCAN.", "The strongest bonds set the cubic forces' share, which says little of a loosely held atom.", "The carriers' medians are weighted by the heat that each mode carries, and that of the free path needn't be the product of the other two. These medians follow whichever modes still carry the heat, so more scattering can raise them.", "The carriers' speed along a direction is only its part that way, and the figures that name no direction are of the mean.", "Branches are counted from the lowest at each wavevector.", "The phonons' mesh has 243 wavevectors, and a listed mode's share of the heat is that of all its equivalent wavevectors together. The modes nearest Γ also stand for the longer waves that the mesh misses, so their shares, and those of the lowest frequencies, depend on the mesh.", "Tunnelling between branches is in the conductivity, and is left out of the shares of the heat and of the medians.", "The 4f levels of Nd, which scatter phonons and hold heat in a real crystal, are left out.", "An element's sites are numbered in the order in which the structure lists them.", "Wavevectors q are in the reciprocal axes of the conventional cell.", "Our tests of these vibrations against measurement had no crystal with a partly filled 4f shell in the core.", "The remaining notes are on the crystal's structure and ground state.", "Nd is calculated as trivalent, with its 4f electrons held in the core, so their moment and levels are left out. Its PAW file is pslibrary's, regenerated with an added f projector that was set by agreement with VASP."], "caution": "The crystal's structure or ground state is in some doubt; see the notes after the results.", "values": {"conductivity_W_per_m_K": 5.9, "conductivity_by_axis_W_per_m_K": {"a": 6.2, "b": 8.2, "c": 3.3}, "isotopically_pure_conductivity_W_per_m_K": 6.0, "conductivity_in_100_nm_grains_W_per_m_K": 3.9, "conductivity_by_axis_within_one_100_nm_grain_W_per_m_K": {"a": 4.1, "b": 5.7, "c": 1.9}, "frequency_below_which_heat_is_carried_in_100_nm_grains_cm-1": {"50%": 76, "90%": 156}, "percent_of_heat_by_the_lowest_three_branches_in_100_nm_grains": 37, "lattice_thermal_diffusivity_mm2_per_s": 3.5, "isochoric_heat_capacity_MJ_per_m3_K": 1.7, "heat_carriers": {"median_free_path_nm": 38, "median_speed_km_per_s": 2.7, "median_lifetime_ps": 14, "percent_of_heat_capacity_that_carries_half_the_heat": 1.6}, "heat_carriers_along_the_best_direction": {"median_speed_km_per_s": 2.0, "median_lifetime_ps": 12, "percent_of_heat_capacity_that_carries_half_the_heat": 1.4}, "heat_carriers_along_the_worst_direction": {"median_speed_km_per_s": 1.9, "median_lifetime_ps": 21, "percent_of_heat_capacity_that_carries_half_the_heat": 0.31}, "frequency_below_which_heat_is_carried_cm-1": {"50%": 63, "90%": 140}, "percent_of_heat_by_frequency_cm-1": {"0 to 20": 10, "20 to 40": 17, "40 to 60": 21, "60 to 80": 19, "80 to 100": 11, "100 to 120": 6, "120 to 140": 6, "140 to 160": 4, "160 to 180": 1, "180 to 200": 1, "over 200": 5}, "percent_of_heat_by_branch": {"1": 19, "2": 18, "3": 12, "4": 5, "5": 8, "6": 5, "7 to 72": 34}, "modes_that_carry_the_most_heat": [{"branch": 5, "at": "q = (1/9, 1/9, 1/3)", "equivalent_wavevectors": 8, "frequency_cm-1": 57, "speed_km_per_s": 4.6, "lifetime_ps": 20, "percent_of_heat": 2.7}, {"branch": 3, "at": "q = (1/9, 1/9, 0)", "equivalent_wavevectors": 4, "frequency_cm-1": 49, "speed_km_per_s": 5.0, "lifetime_ps": 27, "percent_of_heat": 2.4}, {"branch": 2, "at": "q = (1/9, 0, 0)", "equivalent_wavevectors": 2, "frequency_cm-1": 19, "speed_km_per_s": 2.8, "lifetime_ps": 130, "percent_of_heat": 2.2}, {"branch": 1, "at": "q = (1/9, 1/9, 1/3)", "equivalent_wavevectors": 8, "frequency_cm-1": 34, "speed_km_per_s": 2.9, "lifetime_ps": 40, "percent_of_heat": 2.1}, {"branch": 2, "at": "q = (0, 1/9, 0)", "equivalent_wavevectors": 2, "frequency_cm-1": 20, "speed_km_per_s": 2.9, "lifetime_ps": 120, "percent_of_heat": 2.1}, {"branch": 2, "at": "q = (0, 1/9, 1/3)", "equivalent_wavevectors": 4, "frequency_cm-1": 32, "speed_km_per_s": 3.3, "lifetime_ps": 46, "percent_of_heat": 1.8}, {"branch": 5, "at": "q = (0, 1/9, 1/3)", "equivalent_wavevectors": 4, "frequency_cm-1": 48, "speed_km_per_s": 4.8, "lifetime_ps": 21, "percent_of_heat": 1.8}, {"branch": 1, "at": "q = (1/9, 0, 1/3)", "equivalent_wavevectors": 4, "frequency_cm-1": 26, "speed_km_per_s": 2.8, "lifetime_ps": 58, "percent_of_heat": 1.6}], "heat_capacity_weighted_anharmonic_linewidth_percent_of_frequency": 0.9, "cubic_forces_at_classical_thermal_displacements_percent_of_harmonic": 17, "four_phonon_percent_of_heat_carrying_phonons_scattering": 4, "tunnelling_percent_of_conductivity": 3}, "structure": {"cell": {"a": 5.586, "b": 5.517, "c": 17.196}, "sites": [["Nd", "4c", 0.0164, 0.25, 0.148], ["Nd", "4c", 0.483, 0.25, 0.8626], ["P", "8d", 0.1949, 0.5451, 0.9972], ["S", "4c", 0.0124, 0.25, 0.3175], ["S", "4c", 0.4844, 0.25, 0.6894]], "relaxed_in": "r²SCAN", "starting_structure": "a calculated one from the Materials Project"}, "ground_state": {"method": "r²SCAN", "program": "our DFT code", "energy_above_hull_meV_per_atom": 0, "magnetic_order_without_4f_moments": "none"}, "notes_on_the_results": {"notes": ["The conductivity would be 5% higher without four-phonon scattering, and 1% lower in the relaxation-time approximation.", "Our own correction for the longest sound waves, which phono3py's mesh samples poorly, gives 12% of the conductivity.", "The grains' walls are taken to scatter every phonon. The conductivity in grains includes 0.16 W/(m K) of tunnelling, which was calculated again with the walls' scattering added to the modes' widths. The values by axis within one grain include tunnelling.", "By the fitted force constants, the lowest optical mode at Γ is 45 cm⁻¹, moving the atoms mostly along b, with 82% of its kinetic energy on Nd (41% on Nd2 and 41% on Nd1) and 18% on S; and the lowest mode of the waves that double the cell, at q = (0, 0, 1/2), is 26 cm⁻¹, moving the atoms mostly along a, with 72% of its kinetic energy on Nd (36% on Nd2 and 36% on Nd1), 15% on S and 13% on P. Under 40 cm⁻¹ the fit can be off by tens of cm⁻¹, and can hide a weak instability. A mode can be low because its atoms are heavy, so these shares needn't show which atom is held most loosely.", "A separate calculation of its harmonic spectrum, by frozen waves, found no imaginary mode at its own wavevectors.", "The remaining notes are on the crystal's structure and ground state.", "Learned potentials relaxed some other structures of this formula and put them higher, and DFT didn't calculate them, so one may still be lower.", "In r²SCAN, a gap as narrow as this crystal's is often half the real one, or less."]}, "run_times": {"this_property": ["Drawing of randomly displaced supercells: 2 s on 4 vCPUs (AMD EPYC).", "Our DFT code, r²SCAN single point, 62 runs: from 34 s (72 atoms, 16 k-points) to 2.3 min (120 atoms, 18 k-points) on 16 vCPUs, summing to 73 min.", "Our DFT code, r²SCAN DFPT permittivity and Born charges with their ground state (24 atoms, 50 k-points, 6×6×6 k-mesh for the field's response in a reduced basis): 6.4 min on 16 vCPUs (AMD EPYC).", "phono3py and FourPhonon, phonon Boltzmann transport with three-phonon scattering and randomly sampled four-phonon processes, after a fit of force constants to given forces (24 atoms, 243 three-phonon q-points): 6.8 min on 16 vCPUs (AMD EPYC).", "Together these used 23 vCPU-hours."]}}